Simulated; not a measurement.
{"property": "hyperfine couplings of a paramagnetic defect, as ESR and ENDOR would see them", "host": "α-quartz SiO₂", "formula": "SiO2", "defect": "As on a site of Si next to Ga on a site of Si", "symbol": "As_Si–Ga_Si", "charge": 1, "spin_S": "1/2", "method": "Every coupling is calculated by DFT, and not measured, in the plane-wave PAW program VASP 6.6.1 (a patched build), with the tensors as in Szász, Hornos, Marsman and Gali (Phys. Rev. B 88, 075202). Each is under its method's name: the screened hybrid HSE06; DD-PBE0, an unscreened hybrid with a share of 1/ε∞ = 0.417 of exact exchange (with ε∞ from r²SCAN in our DFT code); the meta-GGA r²SCAN; or the GGA PBEsol. With less exact exchange a trapped carrier tends to spread further. The cell has 144 sites, on r²SCAN's lattice from our DFT code, with the Γ point alone, a cutoff of 405 eV and the PAW files As_GW, Ga_d_GW, O and Si_GW. The starting structure and the spin came from an earlier search over sites, shapes and spins, in r²SCAN and HSE06 in our DFT code. HSE06 relaxed it at that spin, aiming at forces under 0.05 eV/Å. Each method was then made self-consistent at that one structure and spin, from HSE06's orbitals. The contact term includes VASP's perturbative term for the core's polarisation at O, which VASP finds with a GGA's potential in every method. It leaves out the frozen core's polarisation at As, Ga and Si. The calculation is scalar-relativistic, with no spin–orbit coupling, and so has no g shift and no orbital term. It has no vibrations either. Nuclear spins, moments and abundances are from EasySpin's table, after Stone (IAEA INDC(NDS)-0658 and 0650).", "lab_check": "For nuclei other than transition-metal guests' own, the method passed its check against 73 measured couplings of 45 centres: HSE06's median error in a coupling's size was 7%, with 65 within 30%. DD-PBE0's was 7%, r²SCAN's 10% and PBEsol's 19%. HSE06's median error in 16 measured quadrupole couplings' sizes was 8%, and 58 of 71 centres had the point group of their source's model. Signs weren't checked, and many of the measured values were read from abstracts or from others' tables. Another 8 measured centres have no finished calculation.", "known_error": "In tests in HSE06 on a few centres, the largest coupling of the atom with the most spin changed by up to 7% in a cell twice as large (5 centres, in SiC, AlN, Si₃N₄ and HfO₂), by up to 3% with a higher cutoff and finer grids (9 centres), and by under 1% when relaxed further (10). In the first two of those tests, weaker couplings changed by up to 11% and 6%. All of those were at the Γ point. For five more centres in smaller cells of InGaZnO₄, In₂O₃ and ZnO, three of them at a mean-value point, the higher cutoff and finer grids changed none by over 4%. In narrower gaps the spin reaches further, and the errors are larger: for Se⁺ in Si, in PBEsol, 512 sites on a mesh changed the nearest Si's coupling by about 20%, and a weaker one by over a factor of two. Each PAW file was tested on a few small radicals or free ions, against all-electron X2C in PySCF in the same functional, with the coupling's operator by our own code. Each isotope below has VASP's error in a for the worst test with s-like spin, and for the worst with pure p or d spin, whose a comes from polarisation alone, where there was such a test. Those errors are percentages of the all-electron HSE06 value, and a positive one lies on the side away from zero. With p or d spin, much of r²SCAN's and PBEsol's difference from HSE06 in a is this error in the core's treatment, so b and the atoms' spins compare the functionals more fairly. The field gradients weren't tested in that way. Quadrupole couplings of B, Zn, Ga, Ge and In may be somewhat off. Searching 61 defects again, with three times the random moves, found a lower state at 7 of their 183 stable charges (4%).", "definitions": "Couplings are for H = S·A·I, with the state's whole spin S, and include the sign of the isotope's magnetic moment. The isotropic part a is the contact term. The axial part b is half of the dipolar principal value of largest size, so an axial tensor has a + 2b along its axis and a − b across it. At g = 2, 28.0 MHz splits a line by 1 mT. Vzz is the electric field gradient's principal value of largest size, and η is |Vxx − Vyy|/|Vzz|. In the methods other than HSE06, b and Vzz are from the principal values whose axes lie nearest to HSE06's. An atom's spin is the net spin, in electrons, of all the space that is nearer to it than to any other atom, so a vacancy's is shared among its neighbours. The parts by angular momentum are those within its PAW sphere, which misses much of a diffuse orbital and can take in some of a neighbour's. Places are in Å from the defect's middle. They and the axes are in the Cartesian frame of the primitive cell below. A small v is a vacancy.", "notes": ["DD-PBE0 gathers the spin more tightly, and has a force of 0.7 eV/Å at this structure. In a host that screens so weakly HSE06 can still spread a hole too far."], "structure_in_HSE06": {"in_words": "One Ga lies on a 4-fold site of Si, with 4 O at 1.75 to 1.94 Å. One As lies on a 4-fold site of Si, with 4 O at 1.65 to 1.68 Å. Those two atoms are 3.15 Å apart.", "atoms_as_element_x_y_z_spin": ["Ga 0.71 -1.07 0.91 -0.01", "As -0.71 1.07 -0.91 0.00", "O 0.27 0.63 0.35 0.00", "O -1.68 -0.17 -1.49 0.00", "O -1.74 2.28 -0.37 0.00", "O 0.21 1.60 -2.22 0.00", "O 0.89 -2.12 -0.48 0.02", "O -0.18 -1.58 2.34 0.01", "O 2.46 -0.62 1.61 0.85"]}, "spin_on_all_atoms_by_element": {"HSE06": {"As": 0.0, "Ga": -0.01, "O": 1.02, "Si": -0.01}, "DD-PBE0": {"As": 0.0, "Ga": -0.01, "O": 1.02, "Si": -0.01}, "r²SCAN": {"As": 0.0, "Ga": -0.01, "O": 1.03, "Si": -0.02}, "PBEsol": {"As": 0.0, "Ga": -0.01, "O": 1.02, "Si": -0.01}}, "isotopes": {"⁶⁹Ga": {"I": "3/2", "γ/2π_MHz/T": 10.248, "Q_barn": 0.171, "natural_abundance_percent": 60.108, "tests_on_radicals": {"with s-like spin": {"all_electron_a_in_HSE06_MHz": 1783, "VASP's_error_percent": {"HSE06": -1, "r²SCAN": -3, "PBEsol": 0}}, "with pure p spin": {"all_electron_a_in_HSE06_MHz": -310, "VASP's_error_percent": {"HSE06": 22, "r²SCAN": 31, "PBEsol": 5}}, "VASP's_error_in_b_in_HSE06_percent": -2}}, "⁷⁵As": {"I": "3/2", "γ/2π_MHz/T": 7.315, "Q_barn": 0.314, "natural_abundance_percent": 100.0, "tests_on_radicals": {"with s-like spin": {"all_electron_a_in_HSE06_MHz": 1127, "VASP's_error_percent": {"HSE06": 2, "r²SCAN": -3, "PBEsol": 3}}, "with pure p spin": {"all_electron_a_in_HSE06_MHz": -25.0, "VASP's_error_percent": {"HSE06": 43, "r²SCAN": 218, "PBEsol": -30}}, "VASP's_error_in_b_in_HSE06_percent": 1}}, "¹⁷O": {"I": "5/2", "γ/2π_MHz/T": -5.774, "Q_barn": -0.0256, "natural_abundance_percent": 0.038, "tests_on_radicals": {"with s-like spin": {"all_electron_a_in_HSE06_MHz": -275, "VASP's_error_percent": {"HSE06": 3, "r²SCAN": 15, "PBEsol": 6}}, "with pure p spin": {"all_electron_a_in_HSE06_MHz": -58.8, "VASP's_error_percent": {"HSE06": 5, "r²SCAN": 69, "PBEsol": 19}}, "VASP's_error_in_b_in_HSE06_percent": 2}}, "²⁹Si": {"I": "1/2", "γ/2π_MHz/T": -8.465, "natural_abundance_percent": 4.6832, "tests_on_radicals": {"with s-like spin": {"all_electron_a_in_HSE06_MHz": -416, "VASP's_error_percent": {"HSE06": 1, "r²SCAN": -5, "PBEsol": 2}}, "with pure p spin": {"all_electron_a_in_HSE06_MHz": -145, "VASP's_error_percent": {"HSE06": 3, "r²SCAN": -15, "PBEsol": 8}}, "VASP's_error_in_b_in_HSE06_percent": -1}}}, "about_the_shells": "No symmetry was imposed on the runs. The approximate point group has those of the crystal's operations that keep the nearby atoms within 0.07 Å (0.2 Å in a flexible network, if its bonds match), and the main spins and their couplings within 15%, in HSE06 or on a mesh if one was run. Spins and tensors are averaged over it, since the supercell and its k-point often have less symmetry than the defect. Where they split like nuclei by more than that, the group found is too low. A shell is the nuclei of one element that lie about as far from the defect's middle and whose principal values match within about 5% of the largest, by symmetry or by chance. Its values are their mean, and its place, neighbours and axis are those of one of them. Only the defect's own atoms, those with the most spin and the most strongly coupled are given, and none that lies nearly as close to the defect's image in the next cell. The values are for one frozen structure, whose spin can be gathered on fewer atoms than ESR finds. A real centre that hops or tunnels between like distortions shows their average, and one on another of the host's sites may differ.", "approximate_point_group": "C1", "shells": [{"nucleus": "⁶⁹Ga", "count": 1, "role": "the defect's own", "place_Å": "0.71 -1.07 0.91", "from_the_nearest_atom_with_the_most_spin_Å": 1.94, "neighbours": "4 O at 1.75 to 1.94 Å", "spin_on_each_atom": {"HSE06": -0.007, "DD-PBE0": -0.006, "r²SCAN": -0.009, "PBEsol": -0.007}, "spin_in_its_sphere_in_HSE06": {"s": -0.004, "p": -0.009, "d": 0.002}, "isotropic_a_MHz": {"HSE06": -60.8, "DD-PBE0": -57.7, "r²SCAN": -66.7, "PBEsol": -58.8}, "axial_b_MHz": {"HSE06": -1.16, "DD-PBE0": -1.26, "r²SCAN": -1.31, "PBEsol": -0.88}, "principal_values_in_HSE06_MHz": [-63.1, -60.4, -58.8], "axis_of_b_in_HSE06": "0.98 -0.18 0.12", "quadrupole_coupling_eQVzz/h_MHz": {"HSE06": -48.9, "DD-PBE0": -51.2, "r²SCAN": -44.7, "PBEsol": -41.6}, "η_in_HSE06": 0.94}, {"nucleus": "⁷⁵As", "count": 1, "role": "the defect's own", "place_Å": "-0.71 1.07 -0.91", "from_the_nearest_atom_with_the_most_spin_Å": 4.39, "neighbours": "4 O at 1.65 to 1.68 Å", "spin_on_each_atom": {"HSE06": 0.0, "DD-PBE0": 0.0, "r²SCAN": 0.0, "PBEsol": 0.0}, "isotropic_a_MHz": {"HSE06": -1.99, "DD-PBE0": -1.41, "r²SCAN": -3.39, "PBEsol": -3.5}, "axial_b_MHz": {"HSE06": 0.15, "DD-PBE0": 0.17, "r²SCAN": 0.1, "PBEsol": 0.08}, "principal_values_in_HSE06_MHz": [-2.16, -2.13, -1.68], "axis_of_b_in_HSE06": "0.70 -0.50 0.51", "quadrupole_coupling_eQVzz/h_MHz": {"HSE06": -40.4, "DD-PBE0": -42.6, "r²SCAN": -38.7, "PBEsol": -38.4}, "η_in_HSE06": 0.51}, {"nucleus": "¹⁷O", "count": 1, "role": "the one with the most spin in HSE06", "place_Å": "2.46 -0.62 1.61", "neighbours": "1 Si at 1.70 Å and 1 Ga at 1.94 Å", "spin_on_each_atom": {"HSE06": 0.849, "DD-PBE0": 0.923, "r²SCAN": 0.702, "PBEsol": 0.53}, "spin_in_its_sphere_in_HSE06": {"s": 0.012, "p": 0.677}, "isotropic_a_MHz": {"HSE06": -49.6, "DD-PBE0": -64.5, "r²SCAN": -83.3, "PBEsol": -18.5}, "core's_part_of_a_in_HSE06_MHz": 107, "axial_b_MHz": {"HSE06": -128, "DD-PBE0": -137, "r²SCAN": -107, "PBEsol": -78.3}, "principal_values_in_HSE06_MHz": [-305, 78.9, 77.3], "axis_of_b_in_HSE06": "-0.42 0.60 0.68", "quadrupole_coupling_eQVzz/h_MHz": {"HSE06": -13.4, "DD-PBE0": -14.8, "r²SCAN": -10.3, "PBEsol": -6.26}, "η_in_HSE06": 0.55}, {"nucleus": "¹⁷O", "count": 1, "place_Å": "3.41 -0.21 3.94", "from_the_nearest_atom_with_the_most_spin_Å": 2.55, "neighbours": "2 Si at 1.59 to 1.63 Å", "spin_on_each_atom": {"HSE06": 0.057, "DD-PBE0": 0.034, "r²SCAN": 0.076, "PBEsol": 0.079}, "spin_in_its_sphere_in_HSE06": {"s": 0.002, "p": 0.053}, "isotropic_a_MHz": {"HSE06": -10.2, "DD-PBE0": -10.9, "r²SCAN": -12.6, "PBEsol": -5.38}, "core's_part_of_a_in_HSE06_MHz": 8.68, "axial_b_MHz": {"HSE06": -10.8, "DD-PBE0": -6.97, "r²SCAN": -13.6, "PBEsol": -13.1}, "principal_values_in_HSE06_MHz": [-31.8, 0.7, 0.41], "axis_of_b_in_HSE06": "0.61 -0.35 0.71", "quadrupole_coupling_eQVzz/h_MHz": {"HSE06": -4.95, "DD-PBE0": -5.27, "r²SCAN": -4.49, "PBEsol": -4.4}, "η_in_HSE06": 0.29}, {"nucleus": "²⁹Si", "count": 1, "place_Å": "3.40 -1.35 2.83", "from_the_nearest_atom_with_the_most_spin_Å": 1.7, "neighbours": "4 O at 1.59 to 1.70 Å", "spin_on_each_atom": {"HSE06": -0.013, "DD-PBE0": -0.011, "r²SCAN": -0.015, "PBEsol": -0.009}, "spin_in_its_sphere_in_HSE06": {"s": -0.004, "p": -0.01, "d": -0.004}, "isotropic_a_MHz": {"HSE06": 30.4, "DD-PBE0": 31.1, "r²SCAN": 29.8, "PBEsol": 23.6}, "axial_b_MHz": {"HSE06": -0.67, "DD-PBE0": -0.68, "r²SCAN": -0.41, "PBEsol": -0.37}, "principal_values_in_HSE06_MHz": [31.7, 30.4, 29.0]}, {"nucleus": "¹⁷O", "count": 1, "place_Å": "4.76 -1.61 2.04", "from_the_nearest_atom_with_the_most_spin_Å": 2.54, "neighbours": "2 Si at 1.59 to 1.64 Å", "spin_on_each_atom": {"HSE06": 0.057, "DD-PBE0": 0.036, "r²SCAN": 0.072, "PBEsol": 0.075}, "spin_in_its_sphere_in_HSE06": {"s": 0.001, "p": 0.052}, "isotropic_a_MHz": {"HSE06": -2.72, "DD-PBE0": -3.66, "r²SCAN": -6.24, "PBEsol": -1.12}, "core's_part_of_a_in_HSE06_MHz": 8.74, "axial_b_MHz": {"HSE06": -10.7, "DD-PBE0": -7.36, "r²SCAN": -12.9, "PBEsol": -12.4}, "principal_values_in_HSE06_MHz": [-24.2, 8.11, 7.88], "axis_of_b_in_HSE06": "0.78 -0.12 0.61", "quadrupole_coupling_eQVzz/h_MHz": {"HSE06": -5.08, "DD-PBE0": -5.36, "r²SCAN": -4.74, "PBEsol": -4.73}, "η_in_HSE06": 0.37}, {"nucleus": "¹⁷O", "count": 1, "place_Å": "0.89 -2.12 -0.48", "from_the_nearest_atom_with_the_most_spin_Å": 3.01, "neighbours": "1 Si at 1.60 Å and 1 Ga at 1.75 Å", "spin_on_each_atom": {"HSE06": 0.024, "DD-PBE0": 0.012, "r²SCAN": 0.05, "PBEsol": 0.068}, "spin_in_its_sphere_in_HSE06": {"p": 0.022}, "isotropic_a_MHz": {"HSE06": 0.0, "DD-PBE0": -0.64, "r²SCAN": -3.29, "PBEsol": -1.01}, "core's_part_of_a_in_HSE06_MHz": 3.65, "axial_b_MHz": {"HSE06": -4.57, "DD-PBE0": -2.64, "r²SCAN": -8.54, "PBEsol": -10.6}, "principal_values_in_HSE06_MHz": [-9.15, 4.6, 4.54], "axis_of_b_in_HSE06": "0.71 0.39 0.59", "quadrupole_coupling_eQVzz/h_MHz": {"HSE06": -5.52, "DD-PBE0": -5.6, "r²SCAN": -5.01, "PBEsol": -4.92}, "η_in_HSE06": 0.53}, {"nucleus": "²⁹Si", "count": 1, "place_Å": "4.32 0.99 4.56", "from_the_nearest_atom_with_the_most_spin_Å": 3.85, "neighbours": "4 O at 1.60 to 1.63 Å", "spin_on_each_atom": {"HSE06": 0.0, "DD-PBE0": 0.0, "r²SCAN": -0.001, "PBEsol": 0.0}, "spin_in_its_sphere_in_HSE06": {"d": 0.001}, "isotropic_a_MHz": {"HSE06": 2.78, "DD-PBE0": 1.29, "r²SCAN": 4.7, "PBEsol": 4.26}, "axial_b_MHz": {"HSE06": -0.42, "DD-PBE0": -0.36, "r²SCAN": -0.4, "PBEsol": -0.35}, "principal_values_in_HSE06_MHz": [3.23, 3.16, 1.95], "axis_of_b_in_HSE06": "0.47 0.69 0.55"}], "agreement_between_methods": {"about": "Each is against HSE06. The overlap is 1 − Σ|s − s′|/Σ(|s| + |s′|) over all atoms, and is 1 where their spins are the same. The counts and the mean are over the shells above that have a principal value of 5 MHz or more in HSE06, and the mean is of the changes' sizes, in the principal value whose axis lies nearest to that of HSE06's largest.", "DD-PBE0": {"overlap_of_the_atoms'_spins": 0.92, "shells_with_the_same_sign_of_a": "6 of 6", "same_strongest_shell": true, "mean_change_in_the_largest_principal_value_percent": 16}, "r²SCAN": {"overlap_of_the_atoms'_spins": 0.85, "shells_with_the_same_sign_of_a": "6 of 6", "same_strongest_shell": true, "mean_change_in_the_largest_principal_value_percent": 33}, "PBEsol": {"overlap_of_the_atoms'_spins": 0.69, "shells_with_the_same_sign_of_a": "6 of 6", "same_strongest_shell": true, "mean_change_in_the_largest_principal_value_percent": 37}}, "host_crystal": {"space_group": "P3_221", "primitive_cell_Å": ["4.9192 0.0000 0.0000", "-2.4596 4.2602 0.0000", "0.0000 0.0000 5.4160"], "supercell_matrix": [[-2, 1, 0], [-2, -3, 0], [2, 1, 2]], "nearest_image_Å": 13}, "run_times": ["a rough start in PBEsol or PBEsol+U, an HSE06 relaxation, and the couplings in HSE06 and then in the three other methods, in VASP (144 atoms): 7,253 s on 16 vCPUs (Intel Xeon)."]}